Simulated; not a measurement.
{"formula": "CsPbCl3", "space_group": "Pm-3m", "property": "an insulator's quasiparticle gap, with spin–orbit coupling", "method": {"name": "G₀W₀ with spin–orbit coupling, starting from the crystal as relaxed in r²SCAN+rVV10", "program": "dft", "run_in": "G₀W₀ with spin–orbit coupling", "as_run": ["G₀W₀ from r²SCAN, by the DFT code, on the structure that r²SCAN+rVV10 relaxed in the DFT code, with the screening's full dependence on frequency and without phonons. Each band edge is then moved as spin–orbit coupling moves it in r²SCAN."], "by_quantity": ["band gap, least direct gap: G₀W₀ from r²SCAN, plus r²SCAN's shift by spin–orbit coupling"], "in_general": "One step of many-body perturbation theory corrects the band edges, usually r²SCAN's. With elements beyond Ni, each then moves as spin–orbit coupling moves it in r²SCAN. Excitons and phonons are left out. On 23 heavy-atom crystals it missed measured gaps by 0.2 eV on average and 0.9 at worst, mostly too wide. Beyond those, CsF's was 0.8 too narrow. Copper's filled d levels make gaps about 1 eV too narrow, probably partly because our basis is incomplete. The DFT code calculates the quasiparticle levels, and r²SCAN's with and without the coupling. Our own scripts extrapolate the first in plane waves and k-points, interpolate them onto the crystal's denser bands, and add the coupling's effect.", "caveats": ["No parameter was fitted to measurement, but r²SCAN is G₀W₀'s usual start here because it came nearest to measured gaps in tests, which may have included this crystal."]}, "notes": ["G₀W₀ from r²SCAN, by the DFT code, on the structure that r²SCAN+rVV10 relaxed in the DFT code, with the screening's full dependence on frequency and without phonons. Each band edge is then moved as spin–orbit coupling moves it in r²SCAN."], "structure": {"cell": {"a": 5.627}, "sites": [["Cs", "1a", 0, 0, 0], ["Pb", "1b", 0.5, 0.5, 0.5], ["Cl", "3c", 0, 0.5, 0.5]], "relaxed_in": "r²SCAN+rVV10", "starting_structure": "a calculated one from the Materials Project"}, "values": {"band_gap_by_G₀W₀_plus_r²SCAN's_shift_by_spin–orbit_coupling_in_eV": 2.51, "least_direct_gap_by_G₀W₀_plus_r²SCAN's_shift_by_spin–orbit_coupling_in_eV": 2.51, "excess_of_the_least_direct_gap_over_the_band_gap_by_G₀W₀_plus_r²SCAN's_shift_by_spin–orbit_coupling_in_eV": 0}, "notes_on_the_results": {"notes": ["Band gap in G₀W₀, with spin–orbit coupling: 2.51 eV, direct, at R. Without the coupling the band gap is 3.79 eV. The steps and the error that follow are of that gap.", "In r²SCAN without rVV10, G₀W₀'s two edge states lie 2.35 eV apart. With bare exact exchange in place of r²SCAN's exchange and correlation they would lie 7.4 eV apart, so screening takes back 3.6 eV. The quasiparticles' weights Z are 0.80 at the top and 0.82 at the bottom.", "Convergence: 128 k-points, with the screening and the empty bands cut off at 100 eV, give an unconverged 3.41 eV. Extrapolating the mesh, from 54 and 128 points, changes that by 0.00 eV. Extrapolating the basis, by runs with harder PAW files and cutoffs of up to 260 eV on a coarser mesh, and by a remainder that is fitted to higher cutoffs in small cells, changes it by +0.39 eV. The numerical error is about ±0.08 eV, mostly from the basis."], "on_the_method": {"caveats": ["The numerical error is about ±0.08 eV, mostly from the basis."], "uncertainty_of_the_calculation": {"band gap": "0.08 eV"}}}, "run_times": {"this_calculation": ["G₀W₀@r²SCAN quasiparticle energies with their ground state, 7 runs (5 atoms): from 17 s (2 k-points, 427 bands, 100 eV screening cutoff) to 5.8 min (2 k-points, 1,722 bands, 260 eV screening cutoff) on 4 vCPUs, summing to 11 min.", "G₀W₀@r²SCAN quasiparticle energies with their ground state (5 atoms, 128 k-points, 427 bands, 100 eV screening cutoff): 89 s on 16 vCPUs (AMD EPYC).", "r²SCAN+rVV10 single point with band energies (5 atoms, 54 k-points, bands at 16 k-points): 4 s on 4 vCPUs (AMD EPYC).", "r²SCAN single point, 2 runs (5 atoms): 2 s (54 k-points) and 3 s (256 k-points) on 4 vCPUs (AMD EPYC).", "r²SCAN single point with band energies, 2 runs (5 atoms, 54 k-points): 2 s (bands at 11 k-points) and 7 s (bands at 36 k-points) on 4 vCPUs.", "r²SCAN+SOC single point with band energies (5 atoms, 54 k-points, with a search for the band edges over many further k-points): 10 s on 16 vCPUs (AMD EPYC).", "Together these used 71 vCPU-minutes."]}}